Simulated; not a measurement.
{"formula": "Nd3Cu4Ge4", "space_group": "Immm", "property": "optical response and colour of a metal", "method": {"name": "r²SCAN", "program": "our DFT code", "known_error": "In our tests on 21 metals, its reflectance near 633 nm missed the measured one by 4 percentage points in the median, but by 19 to 28 in copper, TiN and AuAl₂, and in an earlier test by 38 in VN."}, "notes": ["The spectrum is that of independent particles, without local fields or spin–orbit coupling. The free electrons' damping isn't calculated, but taken as 0.1 eV. The transitions between bands are smeared by 0.1 eV, and their lifetimes, which would smooth peaks and dips, are left out.", "A reflectance is a flat surface's at normal incidence, and the colour is that of its mirror reflection in daylight. They and ε are means over polarisations. The film is free-standing and has that mean ε, and the sunlight is AM1.5G. The sphere is far smaller than the wavelength, and a value for a range is a mean over photon energy. The dip is the lowest clear local minimum from 390 to 750 nm, and its place is only rough.", "r²SCAN puts the filled d bands of Cu too high, so any transitions from them begin too low, in a true metal by some tenths of an eV. The 4f electrons of Nd are held in the core, so every transition from or to them is missing.", "The lowest plasmon is taken as the first energy at which ε₁ rises through zero with an ε₂ under 2, or under 5 if that zero is sharp. The strongest peak of energy loss can lie far higher. Over 8 eV ε₁ often grazes zero, so the plasmon can be many eV wide, and another zero could have counted. Its energy hasn't been tested against measurement.", "The remaining notes are on the crystal's structure and ground state.", "Nd is calculated as trivalent, with its 4f electrons held in the core, so their moment and levels are left out. Its PAW file is pslibrary's, regenerated with an added f projector that was set by agreement with VASP."], "values": {"unscreened_plasma_energy_of_free_electrons_eV": 3.05, "least_unscreened_plasma_energy_over_polarisations_eV": 2.49, "polarisation_of_plasmon_and_onset": "along a", "lowest_plasmon_eV": 15.0, "interband_onset_eV": null, "reflectance_percent": {"450 nm": 48, "550 nm": 46, "633 nm": 45, "650 nm": 47}, "permittivity_at_633_nm": {"ε1": 6.3, "ε2": 16}, "dip_in_reflectance": {"wavelength_nm": 610, "reflectance_percent": 44}, "interband_ε2": {"0.5 eV": 29, "0.75 eV": 19, "1 eV": 16, "1.25 eV": 16, "1.5 eV": 24, "2 eV": 15, "3 eV": 18, "5 eV": 9.3}, "colour_CIELAB": {"L*": 73, "a*": 1, "b*": -2, "C*": 3}, "sunlight_absorbed_by_an_opaque_piece_percent": 51, "daylight_through_a_10_nm_film_percent": 26, "width_of_hyperbolic_range_eV": 0.0, "absorption_of_a_small_sphere_in_water_um2_per_um3": {"400 to 700 nm": 12, "700 to 1350 nm": 4.9}, "mean_interband_ε2_from_800_to_2500_nm": 19}, "structure": {"cell": {"a": 4.31, "b": 6.71, "c": 14.272}, "sites": [["Nd", "2a", 0, 0, 0], ["Nd", "4j", 0.5, 0, 0.3662], ["Cu", "8l", 0, 0.3158, 0.3348], ["Ge", "4h", 0, 0.1873, 0.5], ["Ge", "4i", 0, 0, 0.2159]], "relaxed_in": "r²SCAN", "starting_structure": "a calculated one from the Materials Project"}, "ground_state": {"method": "r²SCAN", "program": "our DFT code", "energy_above_hull_meV_per_atom": 15, "magnetic_order_without_4f_moments": "none"}, "notes_on_the_results": {"notes": ["The free electrons' plasma energy is 3.05 eV (3.7 along a, 2.8 along b and 2.5 along c). The plasmon is given for light polarised along a, where the crystal conducts best. That polarisation's ε₁ first rises through zero at 0.92 eV, but with an ε₂ of 18 that is too damped to count as a plasmon. The lowest zero that is sharp, or has little loss, is the plasmon at 15.00 eV.", "Up to 8 eV, the mean ε₂ of the transitions between bands has a local peak of 25 at 1.5 eV. For light polarised along a, the ε₂ of the transitions between bands is already over 1 at 0.3 eV, the lowest energy that is looked at, so no onset is given. A clear window, in which it stays under 1 just above the plasmon, is looked for only where the plasmon lies under 5 eV.", "The absorption of a small sphere of it in water has no strong, clear peak between 0.5 and 5 eV, but rises to 55 μm² per μm³ by 5 eV. The sphere's plasmon needs ε₁ near −3.5 and a small ε₂.", "From 3.47 eV to 3.82 eV, ε₁ is negative for one polarisation and positive for another, and that is the widest of several such stretches. But to count as hyperbolic it has to be larger in size than ε₂ in both, and no such range is 0.05 eV wide. Within that stretch it comes nearest at 3.67 eV, where ε is −0.51 + 15i along a, −2.2 + 15i along b and 2.3 + 16i along c."]}, "run_times": {"this_property": ["Our DFT code, r²SCAN single point with independent-particle optics (11 atoms, 320 k-points, 76 empty bands): 35 min on 4 vCPUs (AMD EPYC)."]}}